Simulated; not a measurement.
{"title": "The resistivity that dilute Ir adds to Cu", "method": "Plane-wave PAW DFT in our DFT code, at 570 eV with a Fermi–Dirac smearing of 0.1 eV. In a small cell of 64 sites, r²SCAN relaxed each defect from one or more shaken starts with no symmetry, and the lowest end was searched for lower electronic and magnetic states in each functional but LAK, which is run without spin, and only where r²SCAN finds no moment. A moment that gains under 0.01 eV is dropped. That form, and up to two within 0.2 eV of it, were then relaxed with their symmetry held in a large cell of 216 sites at the crystal's own lattice, which chose between them. The resistivity is that of a lone defect in the infinite metal, to all orders in the large cell's self-consistent potential (on 4×4×4 k-points), and is averaged over its equivalent sites and orientations. One at.% is one defect for each 100 of the crystal's atoms. PBEsol, RPBE and LAK take the same structure, scaled to their own volume of the crystal. It's the cold, dilute limit, with no phonons, clusters or Kondo effect, and with no spin–orbit coupling unless that is named.", "our tests": "In our r²SCAN tests on about ten symmetric defects in six good metals, a denser mesh or a smearing of 0.04 eV changed the resistivity by at most 2%, and a cell of half the size by at most 4% (or 5% for one very weak scatterer). On 28 impurities' places, about twice as many fresh starts of the same kinds found nothing lower by more than about 0.01 eV, but other kinds of start often did. The functionals' spread is no bound on the error. Where H, B, C, N, O, F, P, S, Cl or Ar stands for a host atom, it was also searched from farther off that site. That found a lower form or pair at about one site in five, as their records say. Other guests had that search only in a few roomy hosts. About 600 of the searched sites also had a wider search in VASP, which led to a still lower form or pair at about 4% of them, so some of the rest probably have one too.", "lab check": "This method passed its lab check on elemental metals. The main method differed from the measured residual resistivities of 67 solutes and vacancies, in 12 elemental metals, by 30% on average, where our limit for passing is 35%. The 6 vacancies were off by a factor of 1.6 on average (5 too high), and the 12 solutes in cobalt by a factor of 1.6 on average (11 too low). The worst was a magnetic solute, too low by a factor of 4.9 in r²SCAN, but within a quarter in three other functionals. The main method differed from 6 less certain values, among them Ru's only two, by a factor of 2.3 on average. We found no measurement for Rh, Ir or a compound.", "host": {"formula": "Cu", "structure": "fcc", "space group": "Fm-3m (225)", "a, b and c in r²SCAN, Å": [3.576, 3.576, 3.576]}, "defects": [{"defect": "Ir on the Cu site", "the added resistivity in the dilute limit, in µΩ·cm per at.%, as a mean over directions": {"r²SCAN": 5.31, "PBEsol": 5.37, "RPBE": 5.27, "LAK": 5.43}, "the methods' range, as % of their mean": 3, "that resistivity from the small cell, in r²SCAN": {"relaxed": 5.34, "with the host's atoms left on their sites": 5.37, "relaxed, with spin–orbit coupling": 5.85}, "the relaxed defect, in r²SCAN": {"nearest atoms' distances from it, Å (and those of their sites in the perfect crystal)": ["12 Cu at 2.56 (2.53)"], "largest move of a host atom, Å": 0.03, "swelling of the crystal at a fixed number of sites, Å³, from the stress": 3.9, "Bader charge, e": -0.68}, "search": {"starts": 1}}], "series": ["The resistivity of Ir in place of an atom in conductors for wiring", "The resistivity of foreign atoms on the Cu site of Cu"], "structures, in r²SCAN": {"crystal": {"primitive vectors, Å": [[0.0, 1.7879, 1.7879], [1.7879, 0.0, 1.7879], [1.7879, 1.7879, 0.0]], "atoms, Å": ["Cu 0 0 0"], "supercell, in primitive vectors": [[6, 0, 0], [0, 6, 0], [0, 0, 6]]}, "Ir on the Cu site": {"place in the crystal, Å": [0.0, 0.0, 0.0], "nearest atoms, from there": ["Ir 0 0 0", "Cu 1.811 1.811 0", "Cu -1.811 -1.811 0", "Cu 1.811 0 1.811", "Cu 0 -1.811 1.811", "Cu -1.811 0 -1.811", "Cu 0 1.811 -1.811", "Cu 0 1.811 1.811", "Cu -1.811 0 1.811", "Cu -1.811 1.811 0", "Cu 0 -1.811 -1.811", "Cu 1.811 0 -1.811", "Cu 1.811 -1.811 0", "Cu 0 0 3.585", "Cu 0 3.585 0", "Cu -3.585 0 0", "Cu 3.585 0 0", "Cu 0 -3.585 0", "Cu 0 0 -3.585"]}}, "run_times": ["r²SCAN relaxation of the perfect crystal in our DFT code (1 atoms): 4 s on 8 vCPUs (AMD EPYC).", "r²SCAN relaxations from several starts, without symmetry, in our DFT code (64 atoms): 762 s on 16 vCPUs (AMD EPYC).", "r²SCAN search for lower electronic states in our DFT code (64 atoms): 314 s on 16 vCPUs (AMD EPYC).", "PBEsol stresses of the perfect crystal, for its volume, in our DFT code (1 atoms): 5 s on 8 vCPUs (AMD EPYC).", "PBEsol search for lower electronic states in our DFT code (64 atoms): 137 s on 16 vCPUs (AMD EPYC).", "RPBE stresses of the perfect crystal, for its volume, in our DFT code (1 atoms): 6 s on 8 vCPUs (AMD EPYC).", "RPBE search for lower electronic states in our DFT code (64 atoms): 131 s on 16 vCPUs (AMD EPYC).", "r²SCAN relaxation in our DFT code (216 atoms): 83 s on 16 vCPUs (AMD EPYC).", "r²SCAN residual resistivity in our DFT code, 3 runs (64 to 216 atoms): 45 to 349 s each on 16 vCPUs (AMD EPYC).", "PBEsol residual resistivity in our DFT code (216 atoms): 237 s on 16 vCPUs (AMD EPYC).", "RPBE residual resistivity in our DFT code (216 atoms): 259 s on 16 vCPUs (AMD EPYC).", "LAK stresses of the perfect crystal, for its volume, in our DFT code (1 atoms): 6 s on 8 vCPUs (AMD EPYC).", "LAK residual resistivity in our DFT code (216 atoms): 403 s on 16 vCPUs (AMD EPYC).", "r²SCAN+SOC residual resistivity in our DFT code (64 atoms): 277 s on 16 vCPUs (AMD EPYC).", "r²SCAN single point on the perfect supercell in our DFT code, 2 runs (64 to 216 atoms): 12 to 35 s each on 16 vCPUs (AMD EPYC).", "PBEsol single point on the perfect supercell in our DFT code (216 atoms): 30 s on 16 vCPUs (AMD EPYC).", "RPBE single point on the perfect supercell in our DFT code (216 atoms): 32 s on 16 vCPUs (AMD EPYC).", "r²SCAN stresses of the perfect crystal, for its volume, in our DFT code (1 atoms): 7 s on 8 vCPUs (AMD EPYC)."]}